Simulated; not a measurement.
{"material": "amorphous SiO₂/largely crystalline HfO₂ with an oxide layer of 50% Lu and 50% Sc", "family": "dipole layers between amorphous silica and largely crystalline hafnia", "design": {"dopant": "Sc", "codopant": "Lu", "share": 50}, "added_cations_1e14_per_cm2": {"Lu": 3.63, "Sc": 3.63}, "method": "Learned potentials made this structure. NEP89 quenched the two films, and PET-MAD relaxed them, and then, with every mass set to 25 u, melted the middle of the stack at 5000 K, held it at 3200 K for 4.5 ps, cooled it to 1400 K in 9 ps and then to 100 K, and relaxed it. r²SCAN at 500 eV (PAW, Γ point, dipole correction) then relaxed it for up to 12 steps, towards 0.12 eV/Å. Atoms tagged 0 stayed where the potentials put them, and those tagged 2 moved as one body. The undoped stacks' and crystalline oxides' values were calculated beforehand in the DFT code, with the same PAW files. A threshold shift is the vacuum step of a blank, which is the same stack with a layer of HfO₂, less this stack's.", "check_against_measurements": "This method missed its check: for six elements, differences between mean shifts were 0.32 V off, where 0.25 was allowed and predicting no change gives 0.44. That supports a large change's direction, and not its size. The other quantities are unchecked. No measured shift was compared for Lu. Measured with Sc alone, in other stacks: −0.05 V for a whole film of its oxide, with fixed charge taken out (Adachi et al., ECS Transactions 11(4), 157, 2007).", "limits": "There is no silicon channel, gate metal or fixed charge, and the layer was put at the interface by hand. The potentials have no explicit long-range electrostatics. PET-MAD's energies favour large dipoles more than r²SCAN's do, so it probably exaggerates differences between layers. The slab's free faces can set its gap. The melt's height is fixed by an assumed volume for each oxide, which the added thickness mostly repeats.", "note": "This is one small glass. Its step scatters from glass to glass by 0.6 to 1.2 V, depending on the layer, so only the mean of many is a prediction. A state's shares are as the DFT code divides it among the atoms, and another division would give other shares.", "zero_of_the_shifts": "The blank only adds HfO₂ to HfO₂, which should shift nothing, yet its vacuum step lies 0.26 ± 0.05 V from that of the stack with no layer, for an unknown cause. So the zero of these shifts is unsure by about that much, and those from the blank were mostly more negative than the measured ones. This layer's mean shift is negative from the blank and positive from the stack with no layer, so the calculation doesn't show which way it moves a threshold.", "threshold_shift_of_all_cells_V": {"mean": -0.151, "standard_error": 0.079, "cells": 128, "mean_from_the_stack_with_no_layer": 0.113}, "r2SCAN": {"vacuum_step_hafnia_less_silica_eV": -2.374, "slab_gap_eV": 3.632, "highest_filled_state_shares": {"O": 0.96, "Si": 0.03, "Hf": 0.0, "Sc": 0.01, "Lu": 0.0}, "lowest_empty_state_shares": {"O": 0.39, "Si": 0.0, "Hf": 0.61, "Sc": 0.0, "Lu": 0.0}, "threshold_shift_V": 1.203, "largest_force_left_eV_per_angstrom": 0.104, "dopants": {"Lu": {"effective_coordination_number": 5.46, "oxygen_bond_angstrom": 2.226, "share_of_its_oxygens_on_Si": 0.5, "share_of_its_oxygens_on_Hf": 0.56}, "Sc": {"effective_coordination_number": 4.97, "oxygen_bond_angstrom": 2.069, "share_of_its_oxygens_on_Si": 0.41, "share_of_its_oxygens_on_Hf": 0.59}}, "Si_O_Si_bridges": 40, "oxygens_on_one_Si": 16, "O_O_bonds": 0}, "structure_from_the_learned_potentials": {"cell_angstrom": [10.5, 10.5, 29.0], "elements": "O O O O O Si Si O O O O O O O Si O O Si O O O Si Si Si Si O O Si O O O Si O Si O O O O O O O Si O O O Si O Si O O Si Si O O Si O Si O O Si Si O O O Si O Si O O Si O Si Hf Hf Hf Hf Hf O O O O Hf O O Hf O Hf Hf Hf O O O O Hf O Hf O O O O O O O O O O O O O O O Hf Hf O Hf O Hf O O O Hf O Hf O O O O Hf O Hf O Hf Hf Hf O O O O O O O O O Hf O Sc O Lu Sc O Lu O O O O Sc O Sc O O O Lu Lu O", "tags": "11101111001111100001111010001011000001101101100001000001001011000110000121212121212221212211122211122221221121121221221211112211111121221221221111111111111111111111", "positions_angstrom": [[2.944, 9.813, 13.194], [2.454, 7.39, 10.501], [2.176, 4.795, 10.169], [6.349, 4.383, 5.854], [6.683, 8.888, 9.492], [4.497, 10.171, 12.98], [2.915, 5.934, 11.096], [6.526, 7.287, 11.594], [3.03, 7.819, 6.206], [0.044, 4.913, 8.585], [9.847, 0.512, 9.856], [9.402, 10.35, 13.661], [3.527, 6.289, 15.847], [8.082, 7.869, 13.883], [1.682, 9.945, 12.174], [4.617, 9.996, 6.375], [5.6, 1.878, 5.86], [1.66, 4.864, 8.641], [2.139, 3.711, 7.609], [2.622, 5.657, 12.69], [5.006, 9.556, 11.542], [10.066, 5.041, 16.269], [2.451, 8.728, 9.565], [7.954, 4.515, 6.118], [6.099, 5.89, 10.804], [3.749, 8.804, 8.555], [10.024, 2.492, 7.54], [2.183, 3.877, 5.988], [6.668, 4.542, 11.481], [4.959, 3.397, 7.934], [0.704, 8.714, 12.471], [9.96, 1.261, 13.057], [3.728, 3.622, 5.558], [8.817, 10.15, 6.254], [9.662, 0.844, 5.523], [1.021, 2.878, 5.392], [1.15, 9.013, 8.553], [6.974, 5.238, 14.475], [6.513, 6.289, 9.262], [2.187, 6.271, 8.046], [9.93, 2.504, 14.038], [7.801, 6.62, 14.85], [5.723, 0.973, 8.333], [9.608, 8.507, 10.146], [2.287, 9.938, 10.648], [6.803, 7.678, 8.405], [1.872, 5.429, 5.579], [10.202, 9.527, 9.037], [5.679, 7.827, 7.236], [4.683, 1.274, 13.16], [5.149, 3.364, 6.306], [10.038, 2.383, 5.912], [9.385, 9.998, 7.756], [8.171, 4.303, 7.734], [5.798, 0.552, 6.751], [0.9, 0.879, 12.393], [9.48, 3.697, 8.482], [8.848, 3.365, 5.372], [9.405, 3.137, 9.958], [4.233, 8.568, 7.041], [6.409, 8.848, 11.109], [6.941, 7.089, 16.216], [7.244, 10.468, 6.371], [8.555, 5.945, 5.602], [9.135, 7.288, 6.321], [4.489, 5.809, 10.861], [5.59, 2.354, 9.107], [8.223, 7.359, 7.68], [0.26, 7.228, 6.499], [1.817, 6.752, 6.534], [8.934, 8.699, 5.52], [8.825, 1.672, 10.309], [1.088, 1.466, 23.192], [5.532, 4.944, 19.578], [3.682, 3.216, 22.107], [0.299, 8.539, 19.453], [8.93, 6.716, 22.083], [4.008, 3.258, 20.035], [2.566, 4.964, 21.811], [9.264, 5.985, 15.218], [7.811, 4.967, 21.799], [2.692, 5.05, 14.601], [5.053, 3.22, 23.58], [7.495, 10.21, 23.617], [6.347, 1.464, 23.203], [9.248, 10.214, 19.891], [3.683, 6.718, 22.104], [7.91, 2.972, 18.11], [8.928, 10.216, 22.082], [2.239, 3.213, 23.628], [6.555, 6.691, 19.82], [7.228, 10.034, 16.118], [1.914, 8.536, 17.895], [6.348, 4.966, 23.2], [10.297, 3.215, 23.559], [1.092, 4.963, 23.194], [9.225, 3.35, 19.706], [6.542, 3.222, 19.693], [0.978, 4.807, 15.535], [5.092, 1.472, 21.621], [5.093, 8.466, 21.62], [7.496, 6.716, 23.614], [2.238, 6.716, 23.62], [1.666, 1.473, 17.887], [7.812, 8.465, 21.796], [10.34, 1.469, 21.602], [4.328, 4.929, 18.0], [9.842, 5.75, 17.732], [10.34, 8.47, 21.604], [6.573, 3.015, 16.385], [4.202, 1.818, 17.886], [6.349, 8.463, 23.198], [8.038, 6.887, 18.342], [7.496, 3.217, 23.616], [1.091, 8.467, 23.191], [3.956, 6.705, 19.926], [3.681, 10.219, 22.103], [5.052, 10.219, 23.575], [9.234, 6.703, 19.963], [2.237, 10.216, 23.624], [2.879, 10.385, 18.017], [1.327, 6.781, 19.664], [5.278, 1.629, 19.521], [9.364, 1.401, 17.846], [10.298, 6.717, 23.558], [5.052, 6.717, 23.58], [6.963, 1.673, 14.073], [5.305, 8.282, 19.554], [5.434, 9.468, 14.162], [2.856, 6.667, 18.099], [4.114, 10.309, 16.384], [0.265, 5.018, 19.5], [8.929, 3.217, 22.084], [0.19, 1.463, 19.428], [2.564, 1.468, 21.809], [10.34, 4.964, 21.606], [6.911, 1.087, 18.506], [2.567, 8.47, 21.81], [5.09, 4.97, 21.621], [1.354, 10.258, 19.693], [10.296, 10.222, 23.557], [7.811, 1.465, 21.805], [7.527, 9.68, 11.934], [8.281, 10.185, 17.901], [7.112, 5.038, 18.014], [5.514, 8.883, 16.161], [1.761, 4.942, 18.034], [5.548, 5.024, 16.208], [2.744, 3.229, 18.412], [1.24, 3.197, 19.796], [5.08, 1.689, 15.394], [8.76, 1.688, 11.933], [9.452, 8.478, 17.893], [4.076, 3.67, 15.095], [7.202, 1.972, 9.945], [9.328, 8.587, 12.139], [6.936, 8.752, 18.505], [7.493, 10.088, 14.056], [4.253, 10.194, 19.693], [9.203, 3.68, 16.531], [4.511, 7.966, 17.752], [8.12, 3.313, 14.712], [6.241, 2.501, 11.935], [4.788, 2.504, 10.445]]}, "structure_after_r2SCAN": {"cell_angstrom": [10.5, 10.5, 29.0], "elements": "O O O O O Si Si O O O O O O O Si O O Si O O O Si Si Si Si O O Si O O O Si O Si O O O O O O O Si O O O Si O Si O O Si Si O O Si O Si O O Si Si O O O Si O Si O O Si O Si Hf Hf Hf Hf Hf O O O O Hf O O Hf O Hf Hf Hf O O O O Hf O Hf O O O O O O O O O O O O O O O Hf Hf O Hf O Hf O O O Hf O Hf O O O O Hf O Hf O Hf Hf Hf O O O O O O O O O Hf O Sc O Lu Sc O Lu O O O O Sc O Sc O O O Lu Lu O", "tags": "11101111001111100001111010001011000001101101100001000001001011000110000121212121212221212211122211122221221121121221221211112211111121221221221111111111111111111111", "positions_angstrom": [[3.096, 10.081, 13.109], [2.45, 7.492, 10.479], [2.18, 4.853, 10.174], [6.349, 4.383, 5.854], [6.705, 8.961, 9.41], [4.641, 10.468, 12.904], [2.943, 6.04, 11.009], [6.408, 7.54, 11.595], [3.03, 7.819, 6.206], [0.044, 4.913, 8.585], [9.808, 0.465, 9.932], [9.642, 10.665, 13.63], [3.897, 6.85, 15.658], [8.276, 8.344, 13.664], [1.843, 10.198, 12.074], [4.617, 9.996, 6.375], [5.6, 1.878, 5.86], [1.66, 4.864, 8.641], [2.139, 3.711, 7.609], [2.72, 5.884, 12.616], [5.122, 9.925, 11.429], [10.37, 5.603, 16.032], [2.463, 8.811, 9.541], [7.954, 4.515, 6.118], [6.104, 6.09, 10.853], [3.749, 8.804, 8.555], [10.024, 2.492, 7.54], [2.183, 3.877, 5.988], [6.711, 4.797, 11.613], [4.959, 3.397, 7.934], [0.849, 8.995, 12.378], [10.19, 1.547, 12.969], [3.728, 3.622, 5.558], [8.817, 10.15, 6.254], [9.662, 0.844, 5.523], [1.021, 2.878, 5.392], [1.15, 9.013, 8.553], [7.374, 5.748, 14.319], [6.588, 6.342, 9.32], [2.187, 6.271, 8.046], [10.188, 2.843, 13.879], [8.143, 7.144, 14.683], [5.723, 0.973, 8.333], [9.624, 8.457, 10.092], [2.404, 10.093, 10.541], [6.803, 7.678, 8.405], [1.872, 5.429, 5.579], [10.202, 9.527, 9.037], [5.679, 7.827, 7.236], [4.812, 1.562, 13.159], [5.149, 3.364, 6.306], [10.038, 2.383, 5.912], [9.385, 9.998, 7.756], [8.171, 4.303, 7.734], [5.798, 0.552, 6.751], [1.094, 1.16, 12.245], [9.48, 3.697, 8.482], [8.848, 3.365, 5.372], [9.429, 3.121, 9.945], [4.233, 8.568, 7.041], [6.46, 9.078, 11.022], [7.302, 7.624, 16.047], [7.244, 10.468, 6.371], [8.555, 5.945, 5.602], [9.135, 7.288, 6.321], [4.51, 5.892, 10.756], [5.573, 2.359, 9.091], [8.223, 7.359, 7.68], [0.26, 7.228, 6.499], [1.817, 6.752, 6.534], [8.934, 8.699, 5.52], [8.81, 1.681, 10.325], [1.561, 2.086, 22.935], [5.974, 5.54, 19.332], [4.156, 3.836, 21.85], [0.708, 9.14, 19.182], [9.404, 7.336, 21.826], [4.443, 3.853, 19.779], [3.039, 5.585, 21.554], [9.659, 6.663, 15.04], [8.284, 5.587, 21.542], [3.007, 5.538, 14.518], [5.526, 3.84, 23.323], [7.968, 10.831, 23.36], [6.82, 2.085, 22.946], [9.686, 10.823, 19.617], [4.156, 7.338, 21.847], [8.307, 3.547, 17.863], [9.402, 10.836, 21.826], [2.713, 3.834, 23.371], [6.99, 7.296, 19.58], [7.534, 10.573, 15.871], [2.311, 9.138, 17.661], [6.821, 5.586, 22.943], [10.771, 3.836, 23.302], [1.565, 5.584, 22.936], [9.663, 3.936, 19.455], [6.965, 3.802, 19.448], [1.282, 5.268, 15.37], [5.566, 2.092, 21.364], [5.566, 9.086, 21.363], [7.97, 7.336, 23.357], [2.711, 7.337, 23.363], [2.072, 2.076, 17.628], [8.285, 9.086, 21.539], [10.813, 2.09, 21.345], [4.733, 5.528, 17.794], [10.213, 6.274, 17.518], [10.814, 9.09, 21.347], [6.924, 3.554, 16.198], [4.615, 2.403, 17.622], [6.822, 9.084, 22.941], [8.444, 7.48, 18.112], [7.969, 3.837, 23.359], [1.565, 9.087, 22.934], [4.396, 7.312, 19.702], [4.154, 10.839, 21.846], [5.525, 10.839, 23.318], [9.682, 7.343, 19.712], [2.71, 10.837, 23.367], [3.261, 10.976, 17.799], [1.754, 7.386, 19.413], [5.7, 2.221, 19.264], [9.766, 1.994, 17.564], [10.772, 7.337, 23.301], [5.525, 7.338, 23.323], [7.127, 2.14, 13.928], [5.74, 8.886, 19.315], [5.676, 9.744, 13.975], [3.267, 7.269, 17.873], [4.471, 10.827, 16.185], [0.702, 5.613, 19.248], [9.402, 3.837, 21.827], [0.6, 2.07, 19.15], [3.038, 2.089, 21.552], [10.813, 5.585, 21.349], [7.328, 1.654, 18.268], [3.04, 9.09, 21.553], [5.564, 5.591, 21.364], [1.777, 10.869, 19.448], [10.769, 10.842, 23.3], [8.284, 2.086, 21.548], [7.643, 9.945, 11.729], [8.68, 10.766, 17.586], [7.511, 5.615, 17.794], [5.866, 9.37, 15.95], [2.182, 5.545, 17.786], [5.933, 5.555, 16.007], [3.167, 3.837, 18.147], [1.679, 3.794, 19.536], [5.355, 2.207, 15.332], [8.865, 1.838, 11.942], [9.859, 9.064, 17.62], [4.4, 4.177, 14.997], [7.199, 2.022, 9.959], [9.479, 8.889, 12.017], [7.37, 9.358, 18.285], [7.692, 10.579, 13.788], [4.673, 10.8, 19.462], [9.467, 4.273, 16.221], [4.914, 8.536, 17.551], [8.386, 3.764, 14.42], [6.243, 2.761, 11.878], [4.783, 2.612, 10.418]]}, "run_times": ["melt and quench of 2 cells with the learned potential PET-MAD, 64 runs (164 atoms): 2,068 to 5,318 s each on 4 vCPUs (AMD EPYC, Intel Xeon).", "r²SCAN relaxation, 128 runs (164 atoms): 130 to 958 s each on 16 vCPUs (AMD EPYC, Intel Xeon).", "HSE06 single point, 4 runs (164 atoms): 495 to 709 s each on 16 vCPUs (AMD EPYC)."]}